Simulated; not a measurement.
{"formula": "PdPt2Zn4", "space_group": "I4/mmm", "property": "electric field gradients and quadrupole couplings", "method": {"name": "r²SCAN", "program": "our DFT code", "known_error": "These runs use's own PAW data, which differ from the ground state's."}, "notes": ["The gradients are for atoms at rest. Vzz is the tensor's principal value of largest size. A coupling is the size of eQVzz/h, for the isotope's tabulated quadrupole moment Q (Stone, IAEA, INDC(NDS)-0833, 2021).", "Spin–orbit coupling is left out, which can move the gradients at and beside Pt. In our tests it moved some heavy elements' by next to nothing, and Bi's in Bi₂Se₃ by over half.", "We haven't compared a gradient at Pt with measurement, so the known error doesn't cover it."], "caution": "Some of these results are doubtful; see the notes after them.", "values": {"sites": {"Pd": {"Vzz_1e21_V_per_m2": 9.67, "asymmetry": 0.0, "isotope": "105Pd", "quadrupole_coupling_size_MHz": 154, "highest_NQR_line_MHz": 46.3}, "Pt": {"Vzz_1e21_V_per_m2": -14.6, "asymmetry": 0.56, "Vzz_axis": "along c (towards a neighbouring Pt)"}, "Zn": {"Vzz_1e21_V_per_m2": 7.98, "asymmetry": 0.49, "isotope": "67Zn", "quadrupole_coupling_size_MHz": 23.5, "highest_NQR_line_MHz": 6.77}}}, "structure": {"cell": {"a": 6.17, "c": 5.679}, "sites": [["Pd", "2a", 0, 0, 0], ["Pt", "4c", 0, 0.5, 0], ["Zn", "8f", 0.25, 0.25, 0.25]], "relaxed_in": "r²SCAN", "starting_structure": "a calculated one from the Alexandria database"}, "ground_state": {"method": "r²SCAN", "program": "our DFT code", "energy_above_hull_meV_per_atom": 40, "magnetic_order": "none"}, "notes_on_the_results": {"notes": ["By Löwdin's projections in our DFT code, Pt's d orbitals hold 9.34 electrons, and dxy + dx²−y² − (dxz + dyz)/2 − dz² is +0.09, with z along the axis of Vzz. These counts move charge from anions to cations, so they compare only between sites with like neighbours, and to about 0.03 electron. A positive imbalance makes Vzz more positive, but uneven p orbitals, which aren't counted, often outweigh it.", "The gradient at Pd and Pt is what is left of large parts that cancel. In our repeats of gradients over 0.3 × 10²¹ V/m² that passed our other checks, our DFT code's and VASP's sizes differed by over a quarter at 3 of 36 sites of Pd.", "At Pd and Zn, a coarser mesh of k-points may change the gradient by up to a quarter, or by 0.04 × 10²¹ V/m² where it is small."]}, "run_times": {"this_property": ["Our DFT code, r²SCAN single point with electric field gradients (7 atoms, 16×16×16 k-mesh): 61 s on 4 vCPUs (Intel Xeon).", "Our DFT code, r²SCAN single point with electric field gradients on a coarser k-mesh as a check (7 atoms, 12×12×12 k-mesh): 26 s on 4 vCPUs (Intel Xeon).", "Our DFT code, r²SCAN single point (7 atoms, 768 k-points): 17 s on 4 vCPUs (AMD EPYC).", "Together these used 6.9 vCPU-minutes."]}}